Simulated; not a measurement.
{"formula": "La7CoPt4", "space_group": "Cm", "property": "orbital make-up of the electronic states", "method": {"name": "r²SCAN, with Löwdin's projections of the states", "program": "our DFT code", "known_error": "In our tests on 61 crystals, our DFT code and VASP agreed within 0.05 eV on a centre and 1 point on a share nine times in ten, but another choice of orbitals often changes a share by 10 to 60% of itself, and typically moves a centre by 0.1 eV, or by 0.3 for an early metal's d and 0.7 for a metal's p."}, "notes": ["Our DFT code projects the states on free atoms' orbitals, made orthogonal by Löwdin's method, and our own script averages over energy, so counts and shares are approximate.", "A shell's centre is the mean energy of the middle 80% of its filled states, over all its element's atoms, and its marks are the means around their 10% and 90% points. Its count includes its share of the bonds, so a formally empty shell has one too.", "Energies are from the Fermi level, and states are counted down to −12 eV, or −17 for La 5d. A shell may have gaps between its marks, so its centre is a mean and needn't be a level. Weight in a distant band can pull a mark far out, and the centre too.", "Densities of states are of both spins, and are converged to about 5%, except beside narrow peaks and in dips. Those at the Fermi level are averaged over about 0.1 eV, so beside a steep edge they take in its tail.", "The rest of the states lies in shells that aren't named, such as most elements' outer s, or in no orbital, as between the atoms. Most metals' empty p shells aren't projected on, so their neighbours' counts and shares take in part of that weight.", "The d shell of La is wide enough to take in part of the neighbours' states, so its weight in the filled states and at the Fermi level can be too high.", "The f shell of La is empty in the free atom, so its count is mixed in from other states, and its weight in the filled states and at the Fermi level depends much on the projection.", "These states are calculated without spin–orbit coupling, which would split Pt 5d.", "The remaining notes are on the crystal's structure and ground state.", "r²SCAN puts the magnetic metals Cr, Fe and Co too low in energy beside many of their compounds, so one that has been made can seem unstable, most of all where that element is among its competing phases."], "values": {"filled_shells": {"La 5d": {"electrons_per_atom": 2.1, "centre_eV": -2.23, "lower_mark_eV": -4.2, "upper_mark_eV": -0.3}, "La 4f": {"electrons_per_atom": 0.2, "centre_eV": -2.2, "lower_mark_eV": -3.9, "upper_mark_eV": -0.2}, "Co 3d": {"electrons_per_atom": 8.0, "centre_eV": -1.5, "lower_mark_eV": -1.8, "upper_mark_eV": -1.1}, "Pt 5d": {"electrons_per_atom": 8.9, "centre_eV": -3.64, "lower_mark_eV": -4.2, "upper_mark_eV": -3.2}}, "states_at_the_fermi_level_per_eV_per_atom": 0.71, "mean_states_per_eV_per_atom_in_ranges_from_the_fermi_level": {"−1.5 to 0 eV": 0.77, "−0.3 to 0 eV": 0.7, "0 to 0.3 eV": 0.77, "0 to 1.5 eV": 1.28}, "shares_at_the_fermi_level_percent": {"La 5d": 66, "La 4f": 7, "Pt 5d": 3, "Co 3d": 3, "the rest": 21}, "states_at_the_fermi_level_per_eV_per_atom_of_its_element": {"La 5d": 0.8, "La 4f": 0.087, "Co 3d": 0.22, "Pt 5d": 0.073}}, "structure": {"cell": {"a": 13.845, "b": 4.106, "c": 12.607, "beta": 105.44}, "sites": [["La", "2a", 0, 0, 0], ["La", "2a", 0.0696, 0, 0.3086], ["La", "2a", 0.2239, 0, 0.8721], ["La", "2a", 0.3819, 0, 0.4147], ["La", "2a", 0.4733, 0, 0.7301], ["La", "2a", 0.687, 0, 0.5814], ["La", "2a", 0.7655, 0, 0.1395], ["Co", "2a", 0.6175, 0, 0.9359], ["Pt", "2a", 0.0313, 0, 0.5452], ["Pt", "2a", 0.4232, 0, 0.1761], ["Pt", "2a", 0.7258, 0, 0.361], ["Pt", "2a", 0.8438, 0, 0.7917]], "relaxed_in": "r²SCAN", "starting_structure": "a calculated one from the Alexandria database"}, "ground_state": {"method": "r²SCAN", "program": "our DFT code", "energy_above_hull_meV_per_atom": 57, "magnetic_order": "none"}, "notes_on_the_results": {"notes": ["Within 1.5 eV of the Fermi level the density of states, per eV and atom and averaged over about 0.1 eV, is highest (1.87) at the lower end of that range. Within 1.5 eV of the Fermi level it is lowest (0.46) at −0.75 eV."]}, "run_times": {"this_property": ["Our DFT code, r²SCAN single point with density of states (12 atoms, 243 k-points, 1,734-point k-mesh for the density of states): 4.0 min on 16 vCPUs (AMD EPYC)."]}}